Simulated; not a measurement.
{"formula": "KTbCu2F8", "space_group": "I422", "property": "refractive index and optical absorption", "method": {"name": "r²SCAN by independent particles, moved to HSE06's gap, without excitons, local fields, phonons or spin–orbit coupling", "program": "our DFT code", "known_error": "We have no test on magnets or with 4f electrons held in the core, and in our tests on 54 other crystals with direct gaps over 1.2 eV, it missed the refractive index measured below the gap by 3% on average."}, "notes": ["The onsets share the error of HSE06's gap. In our tests on 44 magnetic insulators of 3d metals, HSE06 missed the measured gap, mostly an edge of absorption, by 0.7 eV on average, and was usually too wide.", "The remaining notes are on the crystal's structure and ground state.", "Tb is calculated as trivalent, with its 4f electrons held in the core, so their moment and levels are left out. Its PAW file is pslibrary's, regenerated with an added f projector that was set by agreement with VASP.", "Tb's filled 4f level can really lie above the anions' bands, and narrow the gap greatly.", "r²SCAN can choose the wrong magnetic order, or give one to a crystal that really has none."], "caution": "Some of these results are doubtful; see the notes after them.", "structure": {"cell": {"a": 5.652, "c": 10.246}, "sites": [["K", "2a", 0, 0, 0], ["Tb", "2b", 0, 0, 0.5], ["Cu", "4d", 0, 0.5, 0.25], ["F", "16k", 0.144, 0.305, 0.6232]], "relaxed_in": "r²SCAN", "starting_structure": "a calculated one, made by putting other elements into a structure from the Materials Project or the Crystallography Open Database and relaxing it with the learned potential PET-OMat"}, "values": {"refractive_index_at_long_wavelengths": 1.48, "electronic_permittivity": 2.19, "refractive_index_at_589_nm": 1.49, "refractive_index_at_589_nm_by_polarisation": {"across c": 1.48, "along c": 1.5}, "birefringence_at_long_wavelengths": 0.019, "birefringence_at_589_nm": 0.021, "abbe_number": 83, "onset_of_direct_absorption_at_1_per_μm_eV": 5.64, "onset_above_band_gap_eV": 0.06, "onset_of_direct_absorption_at_10_per_μm_eV": 5.79, "direct_absorption_at_589_nm_per_μm": 0, "efficiency_of_an_ideal_solar_cell_0.5_μm_thick_by_direct_absorption_percent": 0.0}, "ground_state": {"method": "r²SCAN", "program": "our DFT code", "energy_above_hull_meV_per_atom": 20, "magnetic_order_without_4f_moments": "antiferromagnetic"}, "notes_on_the_results": {"notes": ["Every transition is moved up by 3.15 eV, which makes the least direct gap 5.64 eV, as in HSE06. The band gap in HSE06 is 5.58 eV, and without phonons nothing is absorbed between the two.", "The transition across r²SCAN's least direct gap is forbidden or nearly so: its Kane energy 2|p|²/m is under 0.01 eV. No transition at that point up to 3.0 eV higher has a mean Kane energy of 1 eV.", "Up to 13 eV, the mean ε₂, smoothed by 0.1 eV, has 5 peaks, of which the lowest in energy and the most prominent are 0.39 at 5.8 eV, 0.68 at 7.7 eV, 1.3 at 8.6 eV and 1.6 at 9.3 eV.", "The shift exceeds the gap that it corrects, so the strength of the absorption near the edge is uncertain. Where that absorption is strong, the index is uncertain too, even at long wavelengths. In a magnet one shift for all transitions is crude, and those within an ion's own shell, which colour many such crystals, are missing. The 4f electrons of Tb are held in the core, so every transition from or to them is missing, and the real crystal can absorb light below these onsets.", "The remaining notes are on the crystal's structure and ground state.", "Without a U, the gap in r²SCAN of a compound with moments on an open d shell can be several times too narrow."]}, "run_times": {"this_property": ["Our DFT code, HSE06 single point with band energies (24 atoms, 32 k-points, bands at 1 k-point, spin-polarised): 6.2 min on 16 vCPUs (Intel Xeon).", "Our DFT code, r²SCAN single point with independent-particle optics (24 atoms, 128 k-points, 195 bands, k·p interpolation between the k-points, spin-polarised): 2.6 min on 16 vCPUs (Intel Xeon).", "Our DFT code, r²SCAN single point with independent-particle optics (24 atoms, 128 k-points, 1 k-point for the optics, 45 empty bands, spin-polarised): 65 s on 16 vCPUs (Intel Xeon).", "Together these used 2.7 vCPU-hours."]}}